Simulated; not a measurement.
{"formula": "Cs2HfBrCl5", "space_group": "I4mm", "property": "Bader charges", "method": {"name": "r²SCAN+rVV10, with Bader's analysis of the density", "program": "our DFT code", "known_error": "In our tests on over 100 crystals, our DFT code's and VASP's mean charges of an element differed by 0.01 e in the median, and by about 0.3 e at most, in perchlorates, where our DFT code's match a calculation with all the electrons."}, "notes": ["A Bader charge is not an oxidation state: in a salt it's usually smaller, and in an alloy it also counts how the atoms share the space.", "Our own script averages the atoms' charges, and gives any maximum of the density on a bond between two like atoms of a non-metal or metalloid to those atoms.", "The values leave out spin–orbit coupling.", "The remaining notes are on the crystal's structure and ground state.", "The gap of a halide in r²SCAN+rVV10 is typically 25 to 35% too narrow, by our tests.", "With spin–orbit coupling a gap in r²SCAN+rVV10 is usually too narrow, so it needn't be nearer the real one than the gap without."], "structure": {"cell": {"a": 7.37, "c": 10.311}, "sites": [["Cs", "4b", 0, 0.5, 0], ["Hf", "2a", 0, 0, 0.2485], ["Br", "2a", 0, 0, 0.503], ["Cl", "2a", 0, 0, 0.0112], ["Cl", "8c", 0.2354, 0.2354, 0.2506]], "relaxed_in": "r²SCAN+rVV10", "starting_structure": "a calculated one from the Alexandria database"}, "values": {"mean_charges_e": {"Cs": 0.88, "Hf": 2.47, "Br": -0.67, "Cl": -0.71}, "mean_basin_volumes_Å3": {"Cs": 36.2, "Hf": 11.5, "Br": 36.0, "Cl": 31.8}}, "ground_state": {"method": "r²SCAN+rVV10", "program": "our DFT code", "energy_above_hull_meV_per_atom": 2, "magnetic_order": "none"}, "run_times": {"this_property": ["Our DFT code, r²SCAN+rVV10 single point with Bader charges (9 atoms, 5×5×5 k-mesh): 32 s on 4 vCPUs (Intel Xeon)."]}}